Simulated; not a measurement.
{"formula": "Sr(OH)At", "space_group": "Pnma", "property": "relaxed structure and formation energy", "method": {"name": "r²SCAN", "program": "our DFT code", "known_error": "On compounds other than oxides and halides in our tests, it missed measured formation enthalpies by 0.06 eV per atom and volumes by 1.6% on average."}, "notes": ["A learned potential took the relaxation's first steps, and DFT finished it. No distortion of lower symmetry was looked for, except any that an order of spins or orbitals brings, so the crystal may be unstable against one.", "The values with spin–orbit coupling rest on a further run, with no atom moved. All the others leave it out. In our tests on six compounds, our DFT code and VASP differed by 0.01 eV per atom on average in the coupling's effect on the formation energy.", "The hull is built from a list of measured and predicted phases of these elements, in the same method. Most of those were relaxed by a learned potential and then loosely by DFT, which in a few left the potential's cell as it was.", "The formation energy leaves out zero-point energy, which matters with so much hydrogen.", "Our list of phases has no other structure of this formula, so none was compared.", "Nearly all the compounds of At from which the hull is built are copies of like elements' compounds, so a missing competing phase is likelier than usual.", "Spin–orbit coupling, left out unless a result names it, is strong in At. In our r²SCAN tests it raised four astatides' formation energies by 0.2 eV per At atom, lowered KAtF₄'s by as much, and narrowed the astatides' gaps by up to 0.9 eV.", "Astatine has no stable isotope, so this crystal is radioactive.", "The gap in r²SCAN is typically 20 to 30% too narrow, by our tests.", "With spin–orbit coupling a gap in r²SCAN is usually too narrow, so it needn't be nearer the real one than the gap without."], "values": {"formation_energy_eV_per_atom": -1.937, "energy_above_hull_meV_per_atom": 0, "band_gap_eV": 3.33, "gap_is_direct": true, "least_direct_gap_eV": 3.33, "density_g_per_cm3": 5.51, "volume_Å3_per_atom": 23.68, "magnetic_order": "none", "formation_energy_with_spin_orbit_eV_per_atom": -1.881, "band_gap_with_spin_orbit_eV": 2.81, "least_direct_gap_with_spin_orbit_eV": 2.81, "dimensions_of_bonding": 3, "is_polar": false, "nearest_neighbours_Å": {"O–H": 0.96, "Sr–O": 2.46, "H–At": 3.16}, "neighbours": {"Sr": "3 O (1 at 2.46 and 2 at 2.47 Å) and 5 At (2 at 3.66, 1 at 3.69 and 2 at 3.72 Å) [SrO₃At₅ square antiprism]", "O": "1 H at 0.96 Å and 3 Sr (1 at 2.46 and 2 at 2.47 Å)", "H": "1 O at 0.96 Å", "At": "2 H at 3.16 Å (86° apart) and 5 Sr (2 at 3.66, 1 at 3.69 and 2 at 3.72 Å)"}, "shortest_distances_of_other_pairs_Å": {"Sr–Sr": 3.88}, "lowest_mixture_of_other_formulas": [{"formula": "Sr(OH)2", "space_group": "Pnma", "share_of_atoms": 0.625, "formation_energy_eV_per_atom": -1.973, "structure_is_from": "the Materials Project"}, {"formula": "SrAt2", "space_group": "P-3m1", "share_of_atoms": 0.375, "formation_energy_eV_per_atom": -1.696, "structure_is_by_analogy": true}], "energy_above_that_mixture_meV_per_atom": -68}, "structure": {"cell": {"a": 7.945, "b": 4.314, "c": 11.056}, "sites": [["Sr", "4c", 0.1738, 0.25, 0.0753], ["O", "4c", 0.3706, 0.25, 0.4706], ["H", "4c", 0.2912, 0.25, 0.4045], ["At", "4c", 0.4743, 0.25, 0.8203]], "relaxed_in": "r²SCAN", "before_relaxation": {"source": "a guess, made by putting other elements into another crystal's structure, with its cell estimated from like compounds, by learned potentials and a fit to DFT's volumes", "space_group": "Pnma", "cell": {"a": 8.01, "b": 4.326, "c": 11.112}, "sites": [["Sr", "4c", 0.1742, 0.25, 0.069], ["O", "4c", 0.3705, 0.25, 0.4656], ["H", "4c", 0.2996, 0.25, 0.3952], ["At", "4c", 0.4753, 0.25, 0.8202]]}}, "notes_on_the_results": {"notes": ["Through its 3 O, Sr shares edges with 2 Sr, and corners with 2 Sr (Sr–O–Sr 121°). That count leaves out At.", "The formation energy is relative to fcc Sr (ferromagnetic in r²SCAN, unlike the real metal; the moments lower that metal by about 8 meV per Sr atom), O₂ molecules, H₂ molecules and solid At₂ (a calculated form, as the solid has never been made).", "The relaxed crystal is itself among the listed phases, one built by analogy with a form of SrOHI.", "No moments survive from a start with parallel spins.", "The band gap is direct, at Γ."]}, "run_times": {"relaxation_and_ground_state": ["The learned potential PET-MAD, first guess at the structure, which DFT may not use (16 atoms): 13 s on 4 vCPUs (Intel Xeon).", "Our DFT code, r²SCAN single point, 3 runs (16 atoms): from 13 s (16 k-points) to 26 s (30 k-points, spin-polarised) on 4 vCPUs, summing to 53 s.", "Our DFT code, r²SCAN relaxation (16 atoms, 30 k-points, 14 steps): 3.6 min on 4 vCPUs (Intel Xeon).", "Our DFT code, r²SCAN single point with band energies (16 atoms, 30 k-points, bands at 66 k-points): 21 s on 16 vCPUs (Intel Xeon).", "Our DFT code, r²SCAN single point with band energies, 3 runs (16 atoms, 30 k-points): from 10 s (bands at 9 k-points) to 21 s (bands at 6 k-points) on 4 vCPUs, summing to 47 s.", "Our DFT code, r²SCAN+SOC single point with band energies, 2 runs (16 atoms, 16 k-points): 58 s (bands at 11 k-points) and 5.6 min (with a search for the band edges over many further k-points) on 16 vCPUs (Intel Xeon).", "Together these used 2.2 vCPU-hours."]}}